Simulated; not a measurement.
{"formula": "Mg3As2", "space_group": "Ia-3", "property": "point defect", "of": {"defect": "Se on As's site", "site": ["As", "24d", 0.2722, 0, 0.25]}, "method": {"name": "HSE06 supercell at one k-point, with the atoms held where r²SCAN left them after a search in PBEsol, and corrected for its size", "program": "VASP 6.6.1, with our DFT code for the band gap and the permittivities, and pydefect 0.10.1 for the correction"}, "notes": ["Charges from +1 to −1 were calculated, in a supercell of 80 atoms whose images lie 12.4 Å apart. There, at one mean-value k-point, away from Γ, VASP relaxed twelve defect structures with PBEsol, and then, with r²SCAN, the best at each charge that the defect held. A relaxation stops, often at its first step in the second functional, once it is predicted to gain under 4 meV more in the first or 8 meV in the second, and that gain is counted. One that runs out of steps may have up to 50 meV left. The size correction (after Kumagai and Oba) uses a static permittivity of 11.7. Of two sites it is on the one that is lowest at a charge of +1, by 0.01 eV in PBEsol. Its other charges were started only there, and on another site its levels may differ.", "Only the nearest neighbours are listed, so longer bonds may be left out.", "A shallow level's depth isn't the hybrid's own, since the model takes its mass and permittivity from the study in r²SCAN.", "The remaining notes are on the crystal's structure and ground state.", "The gap in r²SCAN is typically 20 to 30% too narrow, by our tests."], "caution": "Some of these results are doubtful; see the notes after them.", "values": {"host_band_gap_eV": 2.05, "stable_charges": [1, 0], "transition_levels": [{"charges": "+1/0", "above_valence_band_eV": 2.02, "below_conduction_band_eV": 0.03, "kind": "shallow donor"}]}, "structure": {"cell": {"a": 12.362}, "sites": [["Mg", "48e", 0.105, 0.1357, 0.6295], ["As", "8a", 0, 0, 0], ["As", "24d", 0.2722, 0, 0.25]], "relaxed_in": "r²SCAN", "starting_structure": "a calculated one from the Materials Project"}, "ground_state": {"method": "r²SCAN", "program": "our DFT code", "energy_above_hull_meV_per_atom": 0, "magnetic_order": "none"}, "notes_on_the_results": {"notes": ["VASP then ran HSE06 on two of the defect's structures and on the perfect cell, with the atoms held. Those are the states that were stable in r²SCAN or might become so, and the hybrid hasn't tested any other charge. The valence-band top is the perfect cell's highest level, moved by r²SCAN's step from its k-point to the true top, and the gap of 2.1 eV is HSE06's by our DFT code.", "As the Fermi level rises through the gap, the defect's charge goes from +1 to 0. (+1/0) is shallow: no deeper state of its electron was found, and a hydrogen-like model with a calculated band mass of 0.34 free-electron masses binds it by roughly 0.034 eV. No negative state was found to be stable in the gap.", "Counting from the valence-band top, the study from r²SCAN's energies, in the same gap, has (+1/0) shallow, about 0.034 eV from the conduction-band bottom by a hydrogen-like model.", "At a charge of +1, it has 6 Mg at 2.67 to 2.85 Å, where As had 6 Mg at 2.61 to 2.71 Å.", "In HSE06 some of the charge is in a band at a charge of 0, so that state is left out.", "At a charge of −1 the extra electrons spread widely from each of the search's usual starting structures that settled in PBEsol, whose conduction band lies too low. So four distorted starting structures were relaxed again at a k-point where that band lies 0.63 eV higher. The lowest structure that kept those electrons localised was relaxed in r²SCAN at the usual k-point, and kept them there too.", "These further numbers aren't settled. A state at a charge of 0 isn't counted, since some of the charge is in a band. If it is counted, then by HSE06's own states, at +1 and 0, (+1/0) lies 0.13 eV inside the conduction band. The energy of so spread an electron depends on the cell. At its one k-point, the perfect crystal's lowest empty level lies 0.45 eV above the conduction-band bottom, and the electron gains up to 0.07 eV by exchange with itself."], "on_the_method": {"known_error": "Twenty donors' levels were 0.13 eV from measured ones on average, but the eight deeper than 0.1 eV were 0.3 off and the worst 1.2."}}, "run_times": {"this_property": ["Our DFT code, r²SCAN single point (40 atoms, 3×3×3 k-mesh): 24 s on 4 vCPUs (Intel Xeon).", "Our DFT code, HSE06 single point (40 atoms, 2×2×2 k-mesh): 64 s on 32 vCPUs (Intel Xeon).", "Our DFT code, r²SCAN single point with band energies (40 atoms, 3×3×3 k-mesh, bands at 4 k-points): 10 s on 16 vCPUs (Intel Xeon).", "Our DFT code, r²SCAN DFPT Γ-point phonons, permittivity and Born charges with their ground state (40 atoms, 3×3×3 k-mesh, further k-points of its own for the field's response): 2.6 min on 16 vCPUs (AMD EPYC).", "pydefect, finite-size charge corrections, 13 runs: 2 to 4 s each on 4 vCPUs, summing to 35 s.", "Its runs, timed or not, include those on the perfect crystal, and the semilocal search for the defect's structures."]}}